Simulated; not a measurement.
{"formula": "PdBi", "space_group": "Cmc2_1", "property": "plasma frequency and Fermi velocity", "method": {"name": "r²SCAN", "program": "The DFT code and BoltzTraP2 26.3.1", "known_error": "In our tests on 28 metals, its plasma frequencies missed the measured ones by 13% in the median and were mostly too high, most of all in the magnets Fe and FeSn, at 1.7 and 2.6 times the measured."}, "notes": ["BoltzTraP2 interpolated the bands from 728 irreducible k-points. The sums over the Fermi surface are at 300 K, without spin–orbit coupling. The plasma frequency is Drude's, unscreened. All electrons are taken to have one mean free path λ, which isn't calculated. Correlations that make electrons heavier are left out."], "structure": {"cell": {"a": 8.769, "b": 7.298, "c": 10.725}, "sites": [["Pd", "4a", 0, 0.0876, 0], ["Pd", "4a", 0, 0.3262, 0.4932], ["Pd", "8b", 0.2454, 0.3794, 0.6671], ["Bi", "4a", 0, 0.1235, 0.7276], ["Bi", "4a", 0, 0.3646, 0.2241], ["Bi", "8b", 0.2278, 0.3778, 0.9445]], "relaxed_in": "r²SCAN", "starting_structure": "a calculated one from the Materials Project"}, "values": {"plasma_frequency_eV": 4.94, "rms_fermi_velocity_1e5_m_per_s": 7.11, "resistivity_times_mean_free_path_1e-16_ohm_m2": 15.0, "lowest_plasma_frequency_eV": 4.86, "highest_plasma_frequency_eV": 5.03, "resistivity_times_mean_free_path_along_best_axis_1e-16_ohm_m2": 14.6, "resistivity_times_mean_free_path_along_worst_axis_1e-16_ohm_m2": 15.5}, "ground_state": {"method": "r²SCAN", "program": "dft", "energy_above_hull_meV_per_atom": 42, "magnetic_order": "none"}, "notes_on_the_results": {"notes": ["The plasma frequency is 5.03 eV along a, 4.93 along c and 4.86 along b, with a root mean square of 4.94. On their own k-mesh, these sums have 0.40 states per eV and atom at the Fermi level.", "The resistivity times λ is 14.6 × 10⁻¹⁶ Ω m² along b, 14.8 along a and 15.5 along c, with a harmonic mean of 15.0.", "The remaining notes are on the crystal's structure and ground state.", "The crystal lies 42 meV per atom above another structure of this formula, a measured one (COD 9004224) in space group P6_3/mmc.", "Spin–orbit coupling takes the ground state's density of states at the Fermi level from 0.41 to 0.51 per eV per atom."]}, "run_times": {"this_property": ["r²SCAN single point with band energies, 7 runs (16 atoms, 144 k-points): from 25 s (bands at 55 k-points) to 2.8 min (bands at 728 k-points) on 16 vCPUs (AMD EPYC), summing to 9.6 min.", "BoltzTraP2, band interpolation and Boltzmann transport, 4 runs (16 atoms, 8 bands): from 5 s (55 irreducible k-points) to 12 s (728 irreducible k-points) on 4 vCPUs, summing to 29 s.", "Together these used 2.6 vCPU-hours."]}}